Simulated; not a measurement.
{"formula": "C2H5LiS", "space_group": "P2_1/c", "property": "relaxed structure and formation energy", "method": {"name": "r²SCAN+rVV10", "program": "dft", "known_error": "On molecular and organic crystals with hydrogen in our tests, none with a Hubbard U, it put 14 formation energies 0.1 eV per atom below their measured enthalpies, and made volumes 5% too small, on average. Its competing phases and elements may have used one too. Put on one zero, their energies agreed within 0.13 meV per atom in nine of ten, but about one magnetic run in fifty ended in another state."}, "notes": ["The hull is built from a list of measured and predicted phases of these elements, in the same method. Most of those were relaxed by a learned potential and then loosely by DFT, which in a few left the potential's cell as it was.", "The formation energy leaves out zero-point energy, which matters with so much hydrogen.", "An organic compound can lie far above the hull and still keep, since its bonds change only over high barriers.", "The groups are judged by their atoms' distances, and leave out bonds to metals.", "A label such as C1 counts that element's sites, in the structure's order.", "Our list of phases has no other structure of this formula, so none was compared.", "The gap in r²SCAN+rVV10 is typically 20 to 30% too narrow, by our tests."], "structure": {"cell": {"a": 8.008, "b": 5.092, "c": 9.616, "beta": 102.57}, "sites": [["Li", "4e", 0.0062, 0.1473, 0.4034], ["C", "4e", 0.1869, 0.6907, 0.9696], ["C", "4e", 0.3421, 0.0861, 0.8149], ["H", "4e", 0.2579, 0.7295, 0.5715], ["H", "4e", 0.2722, 0.5502, 0.9331], ["H", "4e", 0.3096, 0.2388, 0.7335], ["H", "4e", 0.4181, 0.171, 0.9126], ["H", "4e", 0.4151, 0.5675, 0.276], ["S", "4e", 0.1423, 0.5497, 0.3452]], "relaxed_in": "r²SCAN+rVV10", "before_relaxation": {"source": "a measured one from the Crystallography Open Database", "space_group": "P2_1/c", "cell": {"a": 8.329, "b": 5.038, "c": 9.825, "beta": 100.38}, "sites": [["Li", "4e", 0.0118, 0.1545, 0.4163], ["C", "4e", 0.1825, 0.6844, 0.9632], ["C", "4e", 0.34, 0.0739, 0.8151], ["H", "4e", 0.178, 0.7423, 0.5626], ["H", "4e", 0.2988, 0.606, 0.9616], ["H", "4e", 0.3246, 0.221, 0.7384], ["H", "4e", 0.4025, 0.154, 0.9084], ["H", "4e", 0.4082, 0.5834, 0.285], ["S", "4e", 0.1423, 0.5475, 0.3394]]}}, "values": {"formation_energy_eV_per_atom": -0.168, "energy_above_hull_meV_per_atom": 265, "cohesive_energy_eV_per_atom": 3.7, "band_gap_eV": 3.58, "gap_is_direct": false, "least_direct_gap_eV": 3.76, "density_g_per_cm3": 1.18, "volume_Å3_per_atom": 10.63, "magnetic_order": "none", "covalent_groups_of_non_metals_per_formula_unit": {"C2H5S": 1}, "dimensions_of_bonding": 2, "is_polar": false, "nearest_neighbours_Å": {"C–H": 1.09, "C–S": 1.77, "Li–C": 2.18}, "neighbours": {"Li": "2 C at 2.18 and 2.25 Å, 1 Li at 2.41 Å and 2 S at 2.44 and 2.48 Å [LiC₂S₂, with angles of 95 to 117°]", "C1": "2 H at 1.10 Å (107° apart), 1 S at 1.77 Å and 2 Li at 2.18 and 2.25 Å", "C2": "3 H at 1.09 Å and 1 S at 1.82 Å", "H1, H2, H3, H4 and H5": "1 C at 1.09 to 1.10 Å", "S": "2 C at 1.77 and 1.82 Å (110° apart) and 2 Li at 2.44 and 2.48 Å"}, "lowest_mixture_of_other_formulas": [{"formula": "CH4", "space_group": "I-43m", "share_of_atoms": 0.556, "formation_energy_eV_per_atom": -0.258, "structure_is_from": "the Materials Project"}, {"formula": "LiSH", "space_group": "P4_2/mbc", "share_of_atoms": 0.333, "formation_energy_eV_per_atom": -0.87, "structure_is_from": "the Materials Project"}, {"formula": "C", "share_of_atoms": 0.111}], "energy_above_that_mixture_meV_per_atom": 265}, "measured": ["The calculation began from the structure of COD 7100125 (Ruth et al., Chemical Communications, 2005, doi:10.1039/b505096k).", "Measured: volume 11.26 Å³/atom (diffraction)."], "notes_on_the_results": {"notes": ["DFT reaches this structure both by itself and after a learned potential has taken the relaxation's first steps. No distortion of lower symmetry was looked for, except any that an order of spins or orbitals brings, so the crystal may be unstable against one.", "Its volume ends 6% smaller than in the measured structure from which it began. The calculation leaves out thermal and zero-point expansion.", "The strongest bonds, judged by their lengths, form layers, and the shortest contact between those is H–H at 2.43 Å. Between atoms other than H it is C–C at 3.98 Å.", "The formation energy is relative to bcc Li, graphite, H₂ molecules and orthorhombic S₈.", "The relaxed crystal is itself among the listed phases, and the Materials Project or the COD lists a sample in its space group.", "No moments survive from a start with parallel spins.", "The band gap is indirect, from the zone-boundary point k = (0.5, 0.5, 0) to the zone-boundary point k = (0.5, 0, 0). The least direct gap lies at the zone-boundary point k = (0.5, 0, 0). Here k is in the reciprocal axes of the conventional cell."]}, "run_times": {"relaxation_and_ground_state": ["The learned potential PET-MAD, first guess at the structure, which DFT may not use (36 atoms): 19 s on 4 vCPUs (AMD EPYC).", "r²SCAN+rVV10 single point, 2 runs (36 atoms, 24 k-points, spin-polarised): 7 to 8 s each on 16 vCPUs (AMD EPYC).", "r²SCAN+rVV10 relaxation, 3 runs (36 atoms): from 8 s (100 k-points, 2 steps) to 14 s (24 k-points, 12 steps) on 16 vCPUs (AMD EPYC), summing to 35 s.", "r²SCAN+rVV10 single point with band energies, 3 runs (36 atoms, 24 k-points): from 9 s (bands at 44 k-points) to 15 s (bands at 79 k-points) on 16 vCPUs (AMD EPYC), summing to 33 s.", "Together these used 23 vCPU-minutes."]}}